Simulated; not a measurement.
{"formula": "Na2CuF5", "space_group": "Imm2", "property": "altermagnetism and spin splitting", "method": {"name": "r²SCAN", "program": "dft", "known_error": "Its classing of a given order agreed with a second analysis for all 137 antiferromagnets in our tests, so it is as sure as the calculated order and structure."}, "notes": ["The remaining notes are on the crystal's structure and ground state.", "r²SCAN can choose the wrong magnetic order, or give one to a crystal that really has none."], "caution": "The crystal's structure or ground state is in some doubt; see the notes after the results.", "structure": {"cell": {"a": 3.787, "b": 8.217, "c": 7.525}, "sites": [["Na", "4d", 0, 0.2691, 0], ["Cu", "2a", 0, 0, 0.2956], ["F", "2a", 0, 0, 0.0496], ["F", "2a", 0, 0, 0.5433], ["F", "2b", 0, 0.5, 0.8053], ["F", "4d", 0, 0.2283, 0.3031]], "relaxed_in": "r²SCAN", "starting_structure": "a calculated one from the Alexandria database"}, "values": {"is_altermagnet": false, "largest_spin_moment_within_a_sphere_μB": 1.14}, "ground_state": {"method": "r²SCAN", "program": "dft", "energy_above_hull_meV_per_atom": 60, "magnetic_order": "antiferromagnetic"}, "notes_on_the_results": {"notes": ["In the calculated order, spins are opposed in all of the Cu–Cu pairs at 3.79 Å. The real crystal's pattern can be another.", "It isn't an altermagnet, since a translation takes one spin's atoms to the other's, which makes the two spins' bands the same at every k-point. None of the orders that were searched is one.", "The remaining notes are on the crystal's structure and ground state.", "Started from a learned potential's guess instead, DFT relaxes the crystal into another form, with space group Immm and 14.41 Å³ per atom, which is 11 meV per atom lower, and which the energy above the hull doesn't count.", "Without a U, the gap in r²SCAN of a compound with moments on an open d shell can be several times too narrow."]}}